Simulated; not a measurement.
{"formula": "Ag2CuCl6", "space_group": "P2_1/c", "property": "electric field gradients and quadrupole couplings", "method": {"name": "r²SCAN+U+rVV10 (U = 3 eV on Cu)", "program": "dft", "known_error": "In our tests on 74 crystals, none a known magnet or with a U, 83 quadrupole couplings lay typically 10% from the measured ones, but small ones can be far off, and in four salts with nearly degenerate d orbitals Fe's Mössbauer splittings were mostly 1.6 to 3 times too large."}, "notes": ["The gradients are for atoms at rest. Vzz is the tensor's principal value of largest size. A coupling is the size of eQVzz/h, for the isotope's tabulated quadrupole moment Q (Stone, IAEA, INDC(NDS)-0833, 2021). A site's number counts its element's sites in the structure's order.", "The gradients are those of the magnetic state, whose order, uneven filling of the orbitals or slight distortion can give a site a gradient or an asymmetry that the structure's symmetry forbids. Where it makes a site's atoms differ, the largest is given. An NQR line leaves out the hyperfine field of that order, which would split it.", "The remaining notes are on the crystal's structure and ground state.", "r²SCAN+U+rVV10 can choose the wrong magnetic order, or give one to a crystal that really has none."], "caution": "Some of these results are doubtful; see the notes after them.", "structure": {"cell": {"a": 6.096, "b": 6.489, "c": 11.321, "beta": 115.47}, "sites": [["Ag", "4e", 0.3261, 0.1399, 0.8292], ["Cu", "2a", 0, 0, 0], ["Cl", "4e", 0.0952, 0.1956, 0.4329], ["Cl", "4e", 0.2227, 0.6754, 0.4153], ["Cl", "4e", 0.4206, 0.0378, 0.2563]], "relaxed_in": "r²SCAN+U+rVV10 (U = 3 eV on Cu)", "starting_structure": "a calculated one from the Alexandria database"}, "values": {"sites": {"Ag": {"Vzz_1e21_V_per_m2": -2.4, "asymmetry": 0.72}, "Cu": {"Vzz_1e21_V_per_m2": -12.9, "asymmetry": 0.03, "Vzz_axis": "at 90° to its shortest bond (to Cl)", "isotope": "63Cu", "quadrupole_coupling_size_MHz": 68.5, "highest_NQR_line_MHz": 34.2}, "Cl1": {"Vzz_1e21_V_per_m2": -15.9, "asymmetry": 0.53, "isotope": "35Cl", "quadrupole_coupling_size_MHz": 31.4, "highest_NQR_line_MHz": 16.4}, "Cl2": {"Vzz_1e21_V_per_m2": -11.3, "asymmetry": 0.52, "isotope": "35Cl", "quadrupole_coupling_size_MHz": 22.3, "highest_NQR_line_MHz": 11.6}, "Cl3": {"Vzz_1e21_V_per_m2": 24.9, "asymmetry": 0.14, "isotope": "35Cl", "quadrupole_coupling_size_MHz": 49.1, "highest_NQR_line_MHz": 24.6}}}, "ground_state": {"method": "r²SCAN+U+rVV10", "program": "dft", "energy_above_hull_meV_per_atom": 1, "magnetic_order": "ferromagnetic", "kind_of_order_is_decided_in_this_method": false}, "notes_on_the_results": {"notes": ["Among the atoms of Cu, Vzz lies along 2 different directions.", "By Löwdin's projections, Cu's d orbitals hold 9.42 electrons, and dxy + dx²−y² − (dxz + dyz)/2 − dz² is −0.53, with z along the axis of Vzz. These counts move charge from anions to cations, so they compare only between sites with like neighbours, and to about 0.03 electron. A positive imbalance makes Vzz more positive, but uneven p orbitals, which aren't counted, often outweigh it.", "At Ag, Cl1, Cl2 and Cl3, a coarser mesh of k-points may change the gradient by up to a quarter, or by 0.04 × 10²¹ V/m² where it is small.", "The remaining notes are on the crystal's structure and ground state.", "The magnetic order is undecided, since the lowest states are too close to rank with confidence.", "The electrons with a U may settle in several states, and this is the lowest that a search found in this cell.", "The crystal comes out as a metal with its U, which suits insulators: a U favours moments, and an order of charges or orbitals that would open a gap can be missed."]}, "run_times": {"this_property": ["r²SCAN+U+rVV10 single point with electric field gradients, 2 runs (18 atoms, spin-polarised): 1.8 min (224 k-points) and 3.1 min (450 k-points) on 16 vCPUs (Intel Xeon).", "r²SCAN+U+rVV10 single point (18 atoms, 240 k-points, spin-polarised): 2.6 min on 16 vCPUs (Intel Xeon).", "Together these used 2.0 vCPU-hours."]}}